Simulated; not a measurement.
{"formula": "TiSi2", "space_group": "Cmcm", "property": "dilute substitutional solute", "of": {"solute": "Te"}, "method": {"name": "r²SCAN supercell, relaxed in a fixed cell and corrected for its strain", "program": "dft", "known_error": "In pure non-magnetic metals, plain r²SCAN missed 22 measured heats of solution by 0.13 eV on average and up to 0.5, 32 changes of volume by 0.6 Å³ and up to 3.8, with transition metals' the worst, and 18 bindings with a vacancy by 0.07 eV and up to 0.2, and all three heats at saturation were 0.3 to 0.7 eV too high; no compound was checked."}, "notes": ["One atom of Te took the place of one of Si or Ti in a supercell of 54 atoms that repeats every 9.3 Å, and the atoms were relaxed in the fixed cell. Each of three unlike sites was calculated.", "No site between the atoms was calculated. Each relaxation kept its starting symmetry, so a lower form with less would have been missed. Zero-point motion and the entropy of vibrations are left out.", "An element's sites are numbered in the order in which the structure lists them."], "caution": "Some of these results are doubtful; see the notes after them.", "values": {"replaces": "Si", "site": ["Si", "4c", 0, 0.7503, 0.25], "heat_of_solution_from_its_element_eV": 2.29, "chemical_potential_of_the_replaced_atom_for_that_heat_from_its_element_eV": -0.05, "heat_of_solution_at_saturation_eV": 2.76, "change_of_volume_Å3_per_solute_atom": 12.8}, "structure": {"cell": {"a": 3.526, "b": 13.509, "c": 3.567}, "sites": [["Ti", "4c", 0, 0.1032, 0.25], ["Si", "4c", 0, 0.4417, 0.25], ["Si", "4c", 0, 0.7503, 0.25]], "relaxed_in": "r²SCAN", "starting_structure": "a calculated one from the Materials Project"}, "ground_state": {"method": "r²SCAN", "program": "dft", "energy_above_hull_meV_per_atom": 0, "magnetic_order": "none"}, "notes_on_the_results": {"notes": ["Its heat of solution on Si2 is 2.29 eV, counted from trigonal Te (space group P3_121). That is for the growth of the host that favours the solute most, with a chemical potential, counted from the element at 0 K, of −0.05 eV for Si, in equilibrium with solid TiSi from the Materials Project. It would be 2.67 eV on Si1 and 5.52 eV on Ti, in the growth that favours each. At saturation the heat on Si2 is 2.76 eV, with chemical potentials, counted from the elements at 0 K, of −0.42 eV for Te and 0.00 eV for Si, in equilibrium with solid TiTe₂ from the Materials Project. The higher that is, the less dissolves.", "Relaxing moves the nearest atoms: 4 Si by 0.17 Å outwards on average; 4 Ti by 0.04 Å outwards on average. By the cell's stress and the host's bulk modulus, each atom of Te would swell the crystal by 12.8 Å³, or 91% of a mean atom's volume. For the fixed cell's strain, 0.06 eV has been taken off its energy there. For so large a misfit, larger cells changed the heats by up to 0.2 eV in our tests. No moment was put on the solute."]}, "run_times": {"this_property": ["Choice of a supercell: 3 s on 16 vCPUs (AMD EPYC).", "r²SCAN single point, 9 runs: from 13 s (6 atoms, 1,800 k-points) to 1.9 min (54 atoms, 200 k-points) on 16 vCPUs, summing to 8.6 min.", "r²SCAN relaxation in a fixed cell, 6 runs (54 atoms, 3×3×3 k-mesh): from 29 s (4 steps) to 41 s (6 steps) on 16 vCPUs (AMD EPYC), summing to 3.3 min.", "Together these used 3.2 vCPU-hours.", "Its runs, timed or not, include those on the perfect crystal, but not any shared ones behind its elements' energies and its competing phases."]}}